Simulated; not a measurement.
{"series": "Responses to fields and strains: Al0.67Sc0.33N with 4 B on cation sites, in a cell of 48 formula units, as a film", "what_changes": "the strain", "about": "These values are gathered from the members' own records, and the series may have further members that aren't given here. A pair of members is compared in the methods that have both. The methods disagree on it if two put it in opposite orders, each by more than any stated margin, and it's otherwise too close to tell if one is within that margin. Signs are counted likewise. A percentage is null where the mean size is within the margin. Agreement between methods doesn't show that they're right.", "quantities": [{"quantity": "the wurtzite phase's static permittivity along c", "methods_and_checks": ["DFT, for one domain at 0 K, from structures that the learned potential PET-MAD proposed. Each functional has its own relaxations. Against measurements, the static permittivity of stress-free cells in r²SCAN+rVV10 had errors of −35 to +15% (9 values) in AlN and its alloys."], "members": [{"member": "-3%", "r²SCAN+rVV10": 13.64, "r²SCAN": 13.47, "PBEsol": 14.77, "LDA": 15.04}, {"member": "-2%", "r²SCAN+rVV10": 14.63, "r²SCAN": 14.28, "PBEsol": 15.8, "LDA": 16.57}, {"member": "-1%", "r²SCAN+rVV10": 15.9, "r²SCAN": 15.35, "PBEsol": 17.19, "LDA": 18.33}, {"member": "0%", "r²SCAN+rVV10": 16.86, "r²SCAN": 16.5, "PBEsol": 18.37, "LDA": 18.35}, {"member": "1%", "r²SCAN+rVV10": 17.29, "r²SCAN": 17.33, "PBEsol": 19.05, "LDA": 18.65}, {"member": "2%", "r²SCAN+rVV10": 17.77, "r²SCAN": 17.91, "PBEsol": 19.94, "LDA": 19.63}, {"member": "3%", "r²SCAN+rVV10": 18.53, "r²SCAN": 18.54, "PBEsol": 21.66, "LDA": 21.84}], "agreement": {"margin": 0.05, "all methods": {"on_each_member's_sign": {"agree": 7, "disagree": 0}, "on_each_pair's_order": {"agree": 20, "disagree": 0, "too_close_to_tell": 1}}, "r²SCAN against r²SCAN+rVV10": {"on_each_member's_sign": {"agree": 7, "disagree": 0}, "on_each_pair's_order": {"agree": 21, "disagree": 0}, "mean_difference": -0.177, "mean_absolute_difference_as_percent_of_the_mean_size": 1.4, "mean_absolute_difference_in_changes_between_members_as_percent_of_their_mean_size": 14.5}, "PBEsol against r²SCAN+rVV10": {"on_each_member's_sign": {"agree": 7, "disagree": 0}, "on_each_pair's_order": {"agree": 21, "disagree": 0}, "mean_difference": 1.74, "mean_absolute_difference_as_percent_of_the_mean_size": 10.6, "mean_absolute_difference_in_changes_between_members_as_percent_of_their_mean_size": 37.9}, "LDA against r²SCAN+rVV10": {"on_each_member's_sign": {"agree": 7, "disagree": 0}, "on_each_pair's_order": {"agree": 20, "disagree": 0, "too_close_to_tell": 1}, "mean_difference": 1.97, "mean_absolute_difference_as_percent_of_the_mean_size": 12.0, "mean_absolute_difference_in_changes_between_members_as_percent_of_their_mean_size": 37.4}}}, {"quantity": "the wurtzite phase's e33, in C/m²", "methods_and_checks": ["DFT, for one domain at 0 K, from structures that the learned potential PET-MAD proposed. Each functional has its own relaxations. Against measurements, the constants e of stress-free cells in r²SCAN+rVV10 had errors of −13 to +24% (14 values) in AlN and its alloys."], "members": [{"member": "-3%", "r²SCAN+rVV10": 1.46, "r²SCAN": 1.49, "PBEsol": 1.53, "LDA": 1.47}, {"member": "-2%", "r²SCAN+rVV10": 1.58, "r²SCAN": 1.61, "PBEsol": 1.7, "LDA": 1.58}, {"member": "-1%", "r²SCAN+rVV10": 1.77, "r²SCAN": 1.78, "PBEsol": 1.93, "LDA": 1.91}, {"member": "0%", "r²SCAN+rVV10": 2.14, "r²SCAN": 2.04, "PBEsol": 2.34, "LDA": 2.58}, {"member": "1%", "r²SCAN+rVV10": 2.59, "r²SCAN": 2.42, "PBEsol": 2.86, "LDA": 3.12}, {"member": "2%", "r²SCAN+rVV10": 2.99, "r²SCAN": 2.81, "PBEsol": 3.36, "LDA": 3.6}, {"member": "3%", "r²SCAN+rVV10": 3.42, "r²SCAN": 3.22, "PBEsol": 3.97, "LDA": 4.27}], "agreement": {"margin": 0.015, "all methods": {"on_each_member's_sign": {"agree": 7, "disagree": 0}, "on_each_pair's_order": {"agree": 21, "disagree": 0}}, "r²SCAN against r²SCAN+rVV10": {"on_each_member's_sign": {"agree": 7, "disagree": 0}, "on_each_pair's_order": {"agree": 21, "disagree": 0}, "mean_difference": -0.0829, "mean_absolute_difference_as_percent_of_the_mean_size": 4.5, "mean_absolute_difference_in_changes_between_members_as_percent_of_their_mean_size": 13.6}, "PBEsol against r²SCAN+rVV10": {"on_each_member's_sign": {"agree": 7, "disagree": 0}, "on_each_pair's_order": {"agree": 21, "disagree": 0}, "mean_difference": 0.249, "mean_absolute_difference_as_percent_of_the_mean_size": 10.9, "mean_absolute_difference_in_changes_between_members_as_percent_of_their_mean_size": 21.5}, "LDA against r²SCAN+rVV10": {"on_each_member's_sign": {"agree": 7, "disagree": 0}, "on_each_pair's_order": {"agree": 21, "disagree": 0}, "mean_difference": 0.369, "mean_absolute_difference_as_percent_of_the_mean_size": 16.2, "mean_absolute_difference_in_changes_between_members_as_percent_of_their_mean_size": 43.5}}}, {"quantity": "the wurtzite phase's d33 with its plane clamped, in pm/V", "methods_and_checks": ["DFT, for one domain at 0 K, from structures that the learned potential PET-MAD proposed. Each functional has its own relaxations. Against measurements, the constants d of stress-free cells in r²SCAN+rVV10 had errors of −22 to +28% (9 values) in AlN and its alloys."], "members": [{"member": "-3%", "r²SCAN+rVV10": 5.81, "r²SCAN": 5.91, "PBEsol": 6.72, "LDA": 6.38}, {"member": "-2%", "r²SCAN+rVV10": 6.84, "r²SCAN": 6.88, "PBEsol": 8.17, "LDA": 7.63}, {"member": "-1%", "r²SCAN+rVV10": 8.4, "r²SCAN": 8.32, "PBEsol": 10.29, "LDA": 10.04}, {"member": "0%", "r²SCAN+rVV10": 10.96, "r²SCAN": 10.39, "PBEsol": 13.7, "LDA": 14.57}, {"member": "1%", "r²SCAN+rVV10": 14.36, "r²SCAN": 13.33, "PBEsol": 18.43, "LDA": 19.48}, {"member": "2%", "r²SCAN+rVV10": 18.31, "r²SCAN": 17.0, "PBEsol": 24.47, "LDA": 25.55}, {"member": "3%", "r²SCAN+rVV10": 23.82, "r²SCAN": 21.9, "PBEsol": 34.22, "LDA": 36.65}], "agreement": {"margin": 0.05, "all methods": {"on_each_member's_sign": {"agree": 7, "disagree": 0}, "on_each_pair's_order": {"agree": 21, "disagree": 0}}, "r²SCAN against r²SCAN+rVV10": {"on_each_member's_sign": {"agree": 7, "disagree": 0}, "on_each_pair's_order": {"agree": 21, "disagree": 0}, "mean_difference": -0.681, "mean_absolute_difference_as_percent_of_the_mean_size": 5.7, "mean_absolute_difference_in_changes_between_members_as_percent_of_their_mean_size": 11.7}, "PBEsol against r²SCAN+rVV10": {"on_each_member's_sign": {"agree": 7, "disagree": 0}, "on_each_pair's_order": {"agree": 21, "disagree": 0}, "mean_difference": 3.93, "mean_absolute_difference_as_percent_of_the_mean_size": 31.1, "mean_absolute_difference_in_changes_between_members_as_percent_of_their_mean_size": 48.6}, "LDA against r²SCAN+rVV10": {"on_each_member's_sign": {"agree": 7, "disagree": 0}, "on_each_pair's_order": {"agree": 21, "disagree": 0}, "mean_difference": 4.54, "mean_absolute_difference_as_percent_of_the_mean_size": 35.9, "mean_absolute_difference_in_changes_between_members_as_percent_of_their_mean_size": 64.1}}}, {"quantity": "the wurtzite phase's thickness coupling kt², in %", "methods_and_checks": ["DFT, for one domain at 0 K, from structures that the learned potential PET-MAD proposed. Each functional has its own relaxations. Against measurements, the coupling of stress-free cells in r²SCAN+rVV10 had errors of −4 to +94% (7 values) in AlN and its alloys."], "members": [{"member": "-3%", "r²SCAN+rVV10": 6.6, "r²SCAN": 6.9, "PBEsol": 7.3, "LDA": 6.6}, {"member": "-2%", "r²SCAN+rVV10": 7.7, "r²SCAN": 8.1, "PBEsol": 9.0, "LDA": 7.6}, {"member": "-1%", "r²SCAN+rVV10": 9.6, "r²SCAN": 9.8, "PBEsol": 11.5, "LDA": 10.5}, {"member": "0%", "r²SCAN+rVV10": 13.6, "r²SCAN": 12.7, "PBEsol": 16.5, "LDA": 18.8}, {"member": "1%", "r²SCAN+rVV10": 19.6, "r²SCAN": 17.4, "PBEsol": 23.8, "LDA": 26.9}, {"member": "2%", "r²SCAN+rVV10": 25.8, "r²SCAN": 23.2, "PBEsol": 31.8, "LDA": 34.6}, {"member": "3%", "r²SCAN+rVV10": 33.2, "r²SCAN": 30.0, "PBEsol": 41.5, "LDA": 44.7}], "agreement": {"margin": 0.15, "all methods": {"on_each_member's_sign": {"agree": 7, "disagree": 0}, "on_each_pair's_order": {"agree": 21, "disagree": 0}}, "r²SCAN against r²SCAN+rVV10": {"on_each_member's_sign": {"agree": 7, "disagree": 0}, "on_each_pair's_order": {"agree": 21, "disagree": 0}, "mean_difference": -1.14, "mean_absolute_difference_as_percent_of_the_mean_size": 8.4, "mean_absolute_difference_in_changes_between_members_as_percent_of_their_mean_size": 15.1}, "PBEsol against r²SCAN+rVV10": {"on_each_member's_sign": {"agree": 7, "disagree": 0}, "on_each_pair's_order": {"agree": 21, "disagree": 0}, "mean_difference": 3.61, "mean_absolute_difference_as_percent_of_the_mean_size": 21.8, "mean_absolute_difference_in_changes_between_members_as_percent_of_their_mean_size": 27.4}, "LDA against r²SCAN+rVV10": {"on_each_member's_sign": {"agree": 7, "disagree": 0}, "on_each_pair's_order": {"agree": 21, "disagree": 0}, "mean_difference": 4.8, "mean_absolute_difference_as_percent_of_the_mean_size": 29.1, "mean_absolute_difference_in_changes_between_members_as_percent_of_their_mean_size": 46.7}}}, {"quantity": "the wurtzite phase's C33, in GPa", "methods_and_checks": ["DFT, for one domain at 0 K, from structures that the learned potential PET-MAD proposed. Each functional has its own relaxations. Against measurements, the stiffness of stress-free cells in r²SCAN+rVV10 had errors of −16 to +14% (19 values) in AlN and its alloys."], "members": [{"member": "-3%", "r²SCAN+rVV10": 252.0, "r²SCAN": 252.0, "PBEsol": 228.0, "LDA": 231.0}, {"member": "-2%", "r²SCAN+rVV10": 231.0, "r²SCAN": 234.0, "PBEsol": 208.0, "LDA": 207.0}, {"member": "-1%", "r²SCAN+rVV10": 211.0, "r²SCAN": 215.0, "PBEsol": 187.0, "LDA": 190.0}, {"member": "0%", "r²SCAN+rVV10": 196.0, "r²SCAN": 197.0, "PBEsol": 171.0, "LDA": 177.0}, {"member": "1%", "r²SCAN+rVV10": 181.0, "r²SCAN": 181.0, "PBEsol": 155.0, "LDA": 160.0}, {"member": "2%", "r²SCAN+rVV10": 164.0, "r²SCAN": 166.0, "PBEsol": 137.0, "LDA": 141.0}, {"member": "3%", "r²SCAN+rVV10": 144.0, "r²SCAN": 147.0, "PBEsol": 116.0, "LDA": 117.0}], "agreement": {"margin": 1.5, "all methods": {"on_each_member's_sign": {"agree": 7, "disagree": 0}, "on_each_pair's_order": {"agree": 21, "disagree": 0}}, "r²SCAN against r²SCAN+rVV10": {"on_each_member's_sign": {"agree": 7, "disagree": 0}, "on_each_pair's_order": {"agree": 21, "disagree": 0}, "mean_difference": 1.86, "mean_absolute_difference_as_percent_of_the_mean_size": 0.9, "mean_absolute_difference_in_changes_between_members_as_percent_of_their_mean_size": 4.1}, "PBEsol against r²SCAN+rVV10": {"on_each_member's_sign": {"agree": 7, "disagree": 0}, "on_each_pair's_order": {"agree": 21, "disagree": 0}, "mean_difference": -25.3, "mean_absolute_difference_as_percent_of_the_mean_size": 12.8, "mean_absolute_difference_in_changes_between_members_as_percent_of_their_mean_size": 4.7}, "LDA against r²SCAN+rVV10": {"on_each_member's_sign": {"agree": 7, "disagree": 0}, "on_each_pair's_order": {"agree": 21, "disagree": 0}, "mean_difference": -22.3, "mean_absolute_difference_as_percent_of_the_mean_size": 11.3, "mean_absolute_difference_in_changes_between_members_as_percent_of_their_mean_size": 6.6}}}]}